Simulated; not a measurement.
{"formula": "Sn3Se2S", "space_group": "Immm", "property": "plasma frequency and Fermi velocity", "method": {"name": "r²SCAN+rVV10", "program": "The DFT code and BoltzTraP2 26.3.1", "known_error": "In our tests on 28 metals, its plasma frequencies missed the measured ones by 13% in the median and were mostly too high, most of all in the magnets Fe and FeSn, at 1.7 and 2.6 times the measured."}, "notes": ["The remaining notes are on the crystal's structure and ground state.", "The ground state's two gaps alone don't show whether spin–orbit coupling has inverted the bands."], "caution": "Some of these results are doubtful; see the notes after them.", "values": {"plasma_frequency_eV": null, "rms_fermi_velocity_1e5_m_per_s": null, "resistivity_times_mean_free_path_1e-16_ohm_m2": null}, "structure": {"cell": {"a": 4.182, "b": 5.924, "c": 12.55}, "sites": [["Sn", "2a", 0, 0, 0], ["Sn", "4i", 0, 0, 0.3397], ["Se", "4j", 0.5, 0, 0.1688], ["S", "2d", 0.5, 0, 0.5]], "relaxed_in": "r²SCAN+rVV10", "starting_structure": "a calculated one from the Alexandria database"}, "ground_state": {"method": "r²SCAN+rVV10", "program": "dft", "energy_above_hull_meV_per_atom": 63, "magnetic_order": "none"}, "notes_on_the_results": {"notes": ["The sums over the Fermi surface are at 300 K, without spin–orbit coupling. The plasma frequency is Drude's, unscreened. All electrons are taken to have one mean free path λ, which isn't calculated. Correlations that make electrons heavier are left out. The figures below failed a check, so they are only a guide, and aren't given as values.", "The plasma frequency is 0.46 eV in all directions. The root-mean-square velocity is 4.75 × 10⁵ m/s. On their own k-mesh, these sums have 0.009 states per eV and atom at the Fermi level.", "The resistivity times λ is 1200 × 10⁻¹⁶ Ω m² in all directions. A product of over 999 isn't given as a value, since it is only rough, and the k-mesh's noise can make it far too low.", "With under 0.02 states per eV and atom at the Fermi level the sums are unsure, since the k-meshes may miss or misjudge such small pockets of carriers. The valence and conduction bands overlap by next to nothing, if at all, so the number of carriers depends strongly on the temperature.", "These figures aren't settled: between the two densest k-meshes that were used, the plasma frequency differs by 22%.", "These figures fail our check of the slopes at some points, where the interpolated ones are about 18% too shallow.", "The remaining notes are on the crystal's structure and ground state.", "The ground state's bands, in r²SCAN+rVV10, touch or overlap only slightly, and that functional can close a real gap."]}, "run_times": {"this_property": ["r²SCAN+rVV10 single point with band energies (6 atoms, 144 k-points, bands at 93 k-points): 10 s on 4 vCPUs (AMD EPYC).", "r²SCAN+rVV10 single point with band energies, 15 runs (6 atoms, 144 k-points): from 7 s (bands at 221 k-points) to 40 s (bands at 2,586 k-points) on 16 vCPUs (AMD EPYC), summing to 4.5 min.", "BoltzTraP2, band interpolation and Boltzmann transport, 4 runs (6 atoms): from 3 s (2 bands, 221 irreducible k-points) to 16 s (4 bands, 1,513 irreducible k-points) on 4 vCPUs (Intel Xeon), summing to 29 s.", "BoltzTraP2, band interpolation and Boltzmann transport, 2 runs (6 atoms, 4 bands): 75 s (4,232 irreducible k-points) and 14 min (12,926 irreducible k-points) on 32 vCPUs.", "Together these used 9.5 vCPU-hours."]}}